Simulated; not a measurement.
{"formula": "La2FeC4", "space_group": "Ibam", "property": "magnetic ordering temperature, exchange couplings and magnons", "method": {"name": "r²SCAN linear response, with a classical Monte Carlo", "program": "The DFT code and UppASD 6.0.2"}, "notes": ["The spins are turned slightly, with all the electrons free to relax, and the energy is mapped on E = −Σ J e·e over pairs of unit vectors, so a positive J favours parallel spins.", "The model leaves out anisotropy, which can hold a collinear order against a small gain.", "The Curie–Weiss temperature is much rougher than an ordering temperature, and can have the wrong sign where couplings compete.", "A coupling's neighbours are the number of such pairs that an atom of its first site has, on average.", "The remaining notes are on the crystal's structure and ground state.", "r²SCAN puts the magnetic metals Cr, Fe and Co too low in energy beside many of their compounds, so one that has been made can seem unstable, most of all where that element is among its competing phases.", "r²SCAN can give a metal moments that are too large, or that the real one lacks, and can choose the wrong order."], "caution": "Some of these results are doubtful; see the notes after them.", "values": {"neel_temperature_K": null, "mean_field_temperature_K": null, "curie_weiss_temperature_K": -1150, "model_keeps_the_order": false, "magnon_bandwidth_meV": null, "mean_spins_with_what_they_induce_μB": {"Fe": 1.53}, "chief_couplings": [{"pair": "Fe–Fe", "distance_Å": 2.66, "neighbours": 2, "spins": "opposed", "J_meV": -87.2}, {"pair": "Fe–Fe", "distance_Å": 5.31, "neighbours": 2, "spins": "parallel", "J_meV": -31.5}, {"pair": "Fe–Fe", "distance_Å": 6.51, "neighbours": 4, "spins": "opposed", "J_meV": -3.5}, {"pair": "Fe–Fe", "distance_Å": 7.62, "neighbours": 2, "spins": "parallel", "J_meV": -16.9}, {"pair": "Fe–Fe", "distance_Å": 8.07, "neighbours": 4, "spins": "opposed", "J_meV": -9.2}, {"pair": "Fe–Fe", "distance_Å": 8.4, "neighbours": 4, "spins": "opposed", "J_meV": -1.6}, {"pair": "Fe–Fe", "distance_Å": 8.4, "neighbours": 4, "spins": "opposed", "J_meV": -0.9}, {"pair": "Fe–Fe", "distance_Å": 15.24, "neighbours": 2, "spins": "parallel", "J_meV": 5.2}]}, "structure": {"cell": {"a": 7.622, "b": 10.551, "c": 5.314}, "sites": [["La", "8j", 0.1677, 0.3554, 0], ["Fe", "4a", 0, 0, 0.25], ["C", "8j", 0.1624, 0.0795, 0], ["C", "8j", 0.1683, 0.6176, 0]], "relaxed_in": "r²SCAN", "starting_structure": "a calculated one, made by putting other elements into a structure from the Materials Project or the Crystallography Open Database and relaxing it with the learned potential PET-OMat"}, "ground_state": {"method": "r²SCAN", "program": "dft", "energy_above_hull_meV_per_atom": 60, "magnetic_order": "antiferromagnetic"}, "notes_on_the_results": {"notes": ["With all its spins parallel, the crystal lies 82 meV per spin above this order in r²SCAN, which is far less than in the model. So its spins don't follow the model, and none of these values can be relied on.", "In this calculation it is a metal.", "All of one atom's couplings add up to: Fe +127 meV. In such a sum each counts as positive where it favours this order. The model fades them out between 12 and 24 Å, and each sum is of the faded ones, though the chief couplings are given whole. In the model, parallel spins lie 212 meV per spin above this order, with the structure held.", "Cooled in UppASD, the model ends in a spiral or canted state, 8.8 meV per spin below this order. That gain is 12.3% of the cooled state's energy. In that state the Fe–Fe pairs at 2.66 Å that are opposed in this order have a mean cosine of −0.38, and the Fe–Fe pairs at 5.31 Å that are parallel in this order have a mean cosine of −0.71.", "In a classical Monte Carlo (UppASD) the cooled state orders at 134 K, against 551 K in mean field. Since that state isn't the collinear order that was calculated, neither of its temperatures is given as a value. Couplings from small turns may not hold so far from the calculated order, so they suggest only that turning some spins would lower it. In one direction its order has next to no stiffness, since its layers or chains are hardly coupled or since couplings cancel, and a lone layer or chain of such spins never quite orders. So the Monte Carlo's figure is only an estimate: the temperature at which the order spreads across the finite sample that was simulated, or across one of its layers. Whether and where the real crystal orders would depend on its anisotropy and on quantum fluctuations, which are left out.", "The response is on a k-mesh of 600 points, with a smearing of 0.1 eV.", "A metal's distant couplings converge slowly. In our test on 142 metals of up to 16 atoms, by the force theorem, a k-mesh 1.5 times as fine, with the couplings faded out by 36 Å, changed the mean-field temperature by a median 1%. It changed those stiffnesses and magnon speeds that we would give as values by a median 3%, and one in ten by over 14%, and it reversed the order's stability against small turns in 9 of the metals."]}, "run_times": {"this_property": ["r²SCAN single point (14 atoms, 72 k-points, spin-polarised, light settings): 18 s on 4 vCPUs (AMD EPYC).", "r²SCAN single point with exchange couplings (14 atoms, 600 k-points, spin-polarised): 11 min on 16 vCPUs (Intel Xeon).", "UppASD, classical Heisenberg Monte Carlo temperature scan with the model's ground state (2 spins and 540 couplings per cell, supercells of some thousands of spins): 14 min on 2 vCPUs (AMD EPYC).", "Together these used 3.3 vCPU-hours."]}}